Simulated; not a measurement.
{"formula": "Ta3Ga", "space_group": "I-4", "property": "optical response and colour of a metal", "method": {"name": "r²SCAN", "program": "dft", "known_error": "In our tests on 21 metals, its reflectance near 633 nm missed the measured one by 4 percentage points in the median, but by 19 to 28 in copper, TiN and AuAl₂, and in an earlier test by 38 in VN."}, "notes": ["The spectrum is that of independent particles, without local fields or spin–orbit coupling. The free electrons' damping isn't calculated, but taken as 0.1 eV. The transitions between bands are smeared by 0.1 eV, and their lifetimes, which would smooth peaks and dips, are left out.", "A reflectance is a flat surface's at normal incidence, and the colour is that of its mirror reflection in daylight. They and ε are means over polarisations. The film is free-standing and has that mean ε, and the sunlight is AM1.5G. The sphere is far smaller than the wavelength, and a value for a range is a mean over photon energy.", "The lowest plasmon is taken as the first energy at which ε₁ rises through zero with an ε₂ under 2, or under 5 if that zero is sharp. The strongest peak of energy loss can lie far higher. Over 8 eV ε₁ often grazes zero, so the plasmon can be many eV wide, and another zero could have counted. Its energy hasn't been tested against measurement."], "values": {"unscreened_plasma_energy_of_free_electrons_eV": 1.74, "least_unscreened_plasma_energy_over_polarisations_eV": 1.68, "polarisation_of_plasmon_and_onset": "none, as they are those of the mean ε", "lowest_plasmon_eV": 20.29, "interband_onset_eV": null, "reflectance_percent": {"450 nm": 50, "550 nm": 53, "633 nm": 55, "650 nm": 55}, "permittivity_at_633_nm": {"ε1": 2.3, "ε2": 24}, "interband_ε2": {"0.5 eV": 76, "0.75 eV": 52, "1 eV": 42, "1.25 eV": 35, "1.5 eV": 30, "2 eV": 23, "3 eV": 17, "5 eV": 11}, "colour_CIELAB": {"L*": 78, "a*": 1, "b*": 3, "C*": 3}, "sunlight_absorbed_by_an_opaque_piece_percent": 43, "daylight_through_a_10_nm_film_percent": 21, "width_of_hyperbolic_range_eV": 0.0, "absorption_of_a_small_sphere_in_water_um2_per_um3": {"400 to 700 nm": 13, "700 to 1350 nm": 4.3}, "mean_interband_ε2_from_800_to_2500_nm": 44}, "structure": {"cell": {"a": 10.358, "c": 5.184}, "sites": [["Ta", "8g", 0.0169, 0.1445, 0.2318], ["Ta", "8g", 0.0826, 0.602, 0.0269], ["Ta", "8g", 0.19, 0.7134, 0.4907], ["Ga", "8g", 0.028, 0.2091, 0.727]], "relaxed_in": "r²SCAN", "starting_structure": "a calculated one from the Alexandria database"}, "ground_state": {"method": "r²SCAN", "program": "dft", "energy_above_hull_meV_per_atom": 54, "magnetic_order": "none"}, "notes_on_the_results": {"notes": ["The free electrons' plasma energy is 1.74 eV (1.7 across c and 1.8 along c). With the transitions between bands, the lowest plasmon lies at 20.29 eV, where the mean ε₁ rises through zero and ε₂, with the free electrons' part, is 0.30.", "The mean ε₂ of the transitions between bands is already over 1 at 0.3 eV, the lowest energy that is looked at, so no onset is given. A clear window, in which it stays under 1 just above the plasmon, is looked for only where the plasmon lies under 5 eV.", "At 633 nm, depending on the polarisation, it reflects 56% across c and 54% along c, a contrast of 2 points.", "The absorption of a small sphere of it in water has no strong, clear peak between 0.5 and 5 eV, but rises to 45 μm² per μm³ by 5 eV. The sphere's plasmon needs ε₁ near −3.5 and a small ε₂.", "From 0.35 eV to 0.72 eV, ε₁ is negative for one polarisation and positive for another, and that is the widest of several such stretches. But to count as hyperbolic it has to be larger in size than ε₂ in both, and no such range is 0.05 eV wide. Within that stretch it comes nearest at 0.48 eV, where ε is 16 + 80i across c and −11 + 83i along c."]}, "run_times": {"this_property": ["r²SCAN single point with independent-particle optics (16 atoms, 320 k-points, 80-point k-mesh for the optics, 248 bands, k·p interpolation between the k-points): 58 s on 16 vCPUs (Intel Xeon)."]}}